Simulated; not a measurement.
{"material": "amorphous Zr₆₉W₂₁Ta₁₀ oxide", "family": "optical oxide films and glasses", "design": {"base": "Zr", "second": "Ta", "second_percent": 10, "third": "W", "third_percent": 21, "fourth": null, "fourth_percent": 0}, "nominal_atomic_percent": {"O": 69.33, "Ta": 3.07, "W": 6.44, "Zr": 21.17}, "method": "One cell of this glass, which learned potentials quenched from the melt and DFT then relaxed. One cell's values scatter about the glass's. Springs kept the hot anions from pairing. So fast a quench leaves more disorder than a real glass has, and the composition may really crystallise or unmix. VASP then calculated the cells in r²SCAN+rVV10 at one k-point, without spin. A cell counts as relaxed if no force is over 0.15 eV/Å. A learned potential proposes how the ions follow a strain or a field, and directions in which it slides are pinned. That can leave one cell's modulus a fifth too high. The moduli are Voigt's averages, an upper bound. Neighbours are counted within 1.32 times the cation's usual distance to its three nearest anions, and their means are over the cations. The mean bond length averages each kind of bond's median. The formation energy is from the elements' crystals and molecules, whose runs had their own cutoff and k-meshes, with no correction. The electrons' responses are plain r²SCAN's. The spectrum is of independent electrons on a finer mesh, with the empty bands raised by HSE06's shift. Tauc's line is fitted where α is 30,000 to 200,000 per cm, and no gap is given where it ends well below the cells' lowest transitions. The index is at 633 nm, from ε∞ in a finite field, with that spectrum's dispersion.", "check_against_measurements": {"summary": "Against measurements on dense films and bulk glasses of oxides and oxynitrides, this method's mean error, and its root-mean-square error in a change, were: density 1% low and 5% (45 cases); Young's modulus 18% low and 21% (29 cases); index 1% high and 3% (34 cases); dielectric constant κ 3% low and 37% (76 cases); Tauc gap 13% low and 23% (31 cases, and 1 with no value). Over amorphous materials of all sorts, they were 1% high and 2% for 50 bond lengths, and 1% high and 13% for 53 coordination numbers. No formation energy or thermal conductivity was compared.", "properties": {"density": {"bar": "met", "least_change_taken_as_resolved": "12%"}, "Young's modulus": {"bar": "missed, with an error in a change of 21% (23% among films), against a bar of 11% and 64% for predicting no change", "least_change_taken_as_resolved": "26%"}, "refractive index": {"bar": "missed, with an error in a change of 4.1% among films, against a bar of 3.5% and 19% for predicting no change", "least_change_taken_as_resolved": "7%"}, "dielectric constant κ": {"bar": "missed, with an error in a change of 37% (45% among films), against a bar of 15% and 90% for predicting no change", "least_change_taken_as_resolved": "57%"}, "Tauc gap": {"bar": "missed, with an error in a change of 23%, against a bar of 9% and 39% for predicting no change", "least_change_taken_as_resolved": "26%"}, "mean bond length": {"bar": "missed, with an error in a change of 2.7% among films, against a bar of 2% and 22% for predicting no change", "least_change_taken_as_resolved": "4%"}, "mean coordination number": {"bar": "missed, with an error in a change of 13% (15% among films), against a bar of 10% and 69% for predicting no change", "least_change_taken_as_resolved": "17%"}}}, "known_limit": "In the comparison with measurements, five of nine films with much La or Zr had a calculated κ of 1.6 to 1.8 times the measured one, though two of LaLuO₃ had a third too little. So a rise in κ that comes from adding either may not be real.", "atoms_in_the_cell": {"O": 70, "Ta": 4, "W": 6, "Zr": 21}, "density_g_per_cm3": 6.164, "youngs_modulus_gpa": 101.143, "mean_coordination": 6.097, "mean_bond_length_angstrom": 2.07, "formation_energy_ev_per_atom": -3.235, "static_dielectric_constant": 22.287, "refractive_index": 2.156, "tauc_gap_ev": 4.444, "bulk_modulus_gpa": 95.349, "shear_modulus_gpa": 38.219, "electronic_dielectric_constant": 4.455, "hse06_gap_between_levels_at_gamma_ev": 4.218, "failures": [], "structure_from_the_learned_potential": {"cubic_cell_side_angstrom": 10.987, "positions_angstrom": {"O": [[0.622, 8.74, 8.917], [9.319, 5.856, 6.912], [5.538, 2.284, 5.803], [6.661, 6.85, 8.402], [3.263, 8.983, 8.491], [10.121, 0.216, 5.56], [8.848, 4.427, 10.234], [1.002, 0.213, 1.578], [0.466, 9.85, 3.697], [0.373, 1.807, 3.417], [7.456, 7.075, 5.404], [0.352, 5.272, 4.61], [7.468, 7.878, 10.778], [5.985, 9.873, 9.806], [10.661, 3.116, 5.735], [8.58, 6.801, 1.766], [0.968, 5.43, 7.443], [8.409, 9.39, 4.241], [4.133, 10.62, 6.841], [10.595, 6.441, 9.44], [5.127, 1.434, 8.216], [10.349, 8.653, 6.382], [9.865, 2.178, 0.509], [4.657, 0.81, 10.854], [9.086, 4.279, 2.761], [5.262, 3.205, 3.159], [8.137, 1.018, 6.975], [7.656, 0.409, 0.655], [10.558, 8.931, 0.609], [2.818, 4.072, 4.742], [8.917, 8.624, 8.968], [7.579, 4.112, 5.126], [1.774, 7.606, 2.31], [3.906, 0.795, 4.458], [2.288, 7.58, 10.783], [2.848, 9.339, 4.805], [0.845, 4.122, 2.456], [0.319, 3.011, 8.581], [6.397, 10.785, 4.867], [5.105, 5.304, 5.644], [7.51, 1.931, 3.555], [8.775, 3.366, 7.674], [10.68, 0.406, 8.579], [7.047, 3.275, 1.166], [4.291, 3.596, 10.148], [3.07, 9.817, 2.319], [6.382, 5.504, 2.945], [5.399, 0.81, 2.157], [1.842, 1.705, 5.378], [2.178, 10.461, 10.217], [4.221, 6.804, 2.022], [1.568, 10.192, 6.86], [6.309, 4.301, 7.989], [4.759, 8.018, 6.297], [7.473, 2.077, 9.617], [3.231, 3.554, 7.338], [6.865, 9.289, 7.312], [3.164, 6.59, 4.425], [3.444, 4.459, 1.72], [10.293, 7.474, 4.161], [2.195, 2.431, 0.028], [1.868, 5.09, 10.129], [2.533, 1.124, 8.36], [2.011, 7.478, 6.719], [0.028, 6.181, 1.015], [6.006, 9.149, 1.411], [5.359, 8.331, 3.702], [2.748, 1.903, 2.422], [5.837, 5.91, 0.068], [3.646, 6.067, 8.344]], "Ta": [[5.745, 1.294, 4.117], [0.993, 3.357, 4.425], [7.387, 3.786, 3.291], [3.485, 8.148, 3.257]], "W": [[10.08, 9.571, 4.84], [6.051, 10.783, 0.732], [7.178, 8.524, 8.922], [3.294, 8.957, 6.58], [8.301, 2.883, 10.941], [1.159, 10.407, 8.595]], "Zr": [[4.165, 10.888, 9.051], [6.818, 2.296, 7.54], [2.276, 3.274, 9.168], [1.481, 9.332, 0.948], [7.228, 5.507, 6.479], [9.558, 7.433, 10.943], [4.401, 5.105, 3.467], [2.104, 5.948, 1.051], [10.907, 6.703, 5.999], [10.277, 5.903, 2.831], [4.085, 2.589, 1.15], [5.18, 5.2, 9.363], [10.175, 4.693, 8.423], [6.507, 7.057, 1.505], [3.599, 1.686, 6.421], [0.743, 2.193, 1.431], [9.966, 1.758, 7.041], [2.016, 0.349, 3.613], [1.712, 6.905, 8.933], [3.269, 5.462, 6.325], [6.585, 8.817, 5.24]]}}, "structure_relaxed_by_dft": {"cubic_cell_side_angstrom": 10.942, "positions_angstrom": {"O": [[0.59, 8.705, 8.903], [9.279, 5.797, 6.864], [5.553, 2.28, 5.785], [6.599, 6.815, 8.356], [3.208, 8.964, 8.475], [10.095, 0.216, 5.45], [8.772, 4.513, 10.129], [0.971, 0.246, 1.549], [0.462, 9.788, 3.58], [0.342, 1.851, 3.404], [7.468, 7.091, 5.409], [0.34, 5.271, 4.577], [7.43, 7.866, 10.728], [5.942, 9.832, 9.811], [10.629, 3.141, 5.76], [8.56, 6.76, 1.742], [1.012, 5.38, 7.357], [8.339, 9.343, 4.148], [4.116, 10.584, 6.793], [10.603, 6.387, 9.341], [5.09, 1.433, 8.183], [10.267, 8.643, 6.321], [9.816, 2.235, 0.467], [4.645, 0.807, 10.813], [9.099, 4.241, 2.698], [5.273, 3.199, 3.182], [8.1, 0.935, 6.946], [7.67, 0.328, 0.697], [10.462, 8.881, 0.599], [2.822, 4.036, 4.756], [8.891, 8.513, 8.853], [7.595, 4.099, 5.102], [1.723, 7.54, 2.334], [3.894, 0.815, 4.447], [2.268, 7.561, 10.77], [2.794, 9.313, 4.772], [0.906, 4.178, 2.419], [0.362, 2.982, 8.582], [6.386, 10.735, 4.834], [5.1, 5.286, 5.619], [7.516, 1.909, 3.52], [8.769, 3.262, 7.667], [10.597, 0.404, 8.574], [7.009, 3.307, 1.156], [4.313, 3.555, 10.139], [3.055, 9.772, 2.297], [6.385, 5.491, 2.958], [5.374, 0.84, 2.138], [1.806, 1.691, 5.378], [2.139, 10.425, 10.21], [4.191, 6.773, 2.015], [1.53, 10.158, 6.834], [6.325, 4.269, 7.97], [4.69, 7.969, 6.291], [7.419, 2.055, 9.614], [3.268, 3.557, 7.334], [6.739, 9.296, 7.323], [3.124, 6.548, 4.429], [3.474, 4.431, 1.727], [10.252, 7.473, 4.128], [2.21, 2.397, 0.048], [1.912, 5.062, 10.093], [2.513, 1.106, 8.331], [1.973, 7.463, 6.701], [0.02, 6.139, 0.944], [5.974, 9.098, 1.466], [5.307, 8.245, 3.73], [2.714, 1.917, 2.446], [5.842, 5.876, 0.079], [3.653, 6.069, 8.315]], "Ta": [[5.739, 1.3, 4.089], [0.991, 3.366, 4.431], [7.399, 3.77, 3.266], [3.436, 8.109, 3.244]], "W": [[10.016, 9.505, 4.731], [6.045, 10.713, 0.739], [7.142, 8.474, 8.89], [3.24, 8.959, 6.552], [8.264, 2.96, 10.865], [1.14, 10.37, 8.587]], "Zr": [[4.151, 10.846, 9.041], [6.815, 2.256, 7.526], [2.296, 3.223, 9.143], [1.417, 9.293, 0.987], [7.154, 5.493, 6.433], [9.522, 7.364, 10.844], [4.405, 5.089, 3.487], [2.104, 5.87, 1.057], [10.848, 6.704, 5.982], [10.262, 5.9, 2.785], [4.093, 2.562, 1.16], [5.173, 5.16, 9.336], [10.166, 4.634, 8.331], [6.495, 7.03, 1.519], [3.605, 1.712, 6.39], [0.725, 2.211, 1.42], [9.933, 1.67, 6.98], [1.988, 0.372, 3.609], [1.718, 6.894, 8.924], [3.228, 5.483, 6.327], [6.526, 8.789, 5.256]]}}, "run_times": ["melt and quench on the learned potential PET-MAD-S 1.6 (with VASP's single points, to correct its pressure), 6 runs (98 to 101 atoms): 4,093 to 5,142 s each on 4 vCPUs (Intel Xeon).", "r²SCAN+rVV10 relaxation in VASP, 6 runs (98 to 101 atoms): 367 to 2,716 s each on 16 vCPUs (AMD EPYC, Intel Xeon).", "r²SCAN response to a field in VASP, 4 runs (98 to 101 atoms): 2,318 to 3,591 s each on 16 vCPUs (AMD EPYC).", "r²SCAN+rVV10 force constants in VASP, 4 runs (98 to 101 atoms): 529 to 692 s each on 16 vCPUs (AMD EPYC, Intel Xeon).", "r²SCAN+rVV10 elastic constants in VASP, 6 runs (98 to 101 atoms): 1,073 to 1,314 s each on 16 vCPUs (AMD EPYC).", "HSE06 levels in VASP, 4 runs (98 to 101 atoms): 176 to 303 s each on 16 vCPUs (AMD EPYC, Intel Xeon).", "r²SCAN optical spectrum in VASP, 4 runs (98 to 101 atoms): 835 to 2,185 s each on 16 vCPUs (AMD EPYC, Intel Xeon)."]}